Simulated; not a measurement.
{"formula": "NiPt5", "space_group": "P4/mmm", "property": "electric field gradients and quadrupole couplings", "method": {"name": "r²SCAN", "program": "dft", "known_error": "In our tests on 74 crystals, none a known magnet or with a U, 83 quadrupole couplings lay typically 10% from the measured ones, but small ones can be far off, and in four salts with nearly degenerate d orbitals Fe's Mössbauer splittings were mostly 1.6 to 3 times too large."}, "notes": ["Spin–orbit coupling is left out, which can move the gradients at and beside Pt. In our tests it moved some heavy elements' by next to nothing, and Bi's in Bi₂Se₃ by over half.", "The gradients are those of the magnetic state, whose order, uneven filling of the orbitals or slight distortion can give a site a gradient or an asymmetry that the structure's symmetry forbids.", "The remaining notes are on the crystal's structure and ground state.", "r²SCAN can give a metal moments that are too large, or that the real one lacks, and can choose the wrong order."], "caution": "Some of these results are doubtful; see the notes after them.", "values": {"sites": null}, "structure": {"cell": {"a": 2.756, "c": 11.534}, "sites": [["Ni", "1a", 0, 0, 0], ["Pt", "1d", 0.5, 0.5, 0.5], ["Pt", "2g", 0, 0, 0.326], ["Pt", "2h", 0.5, 0.5, 0.149]], "relaxed_in": "r²SCAN", "starting_structure": "a calculated one from the Alexandria database"}, "ground_state": {"method": "r²SCAN", "program": "dft", "energy_above_hull_meV_per_atom": 11, "magnetic_order": "ferromagnetic"}, "notes_on_the_results": {"notes": ["The gradients are for atoms at rest. Vzz is the tensor's principal value of largest size, in 10²¹ V/m², and η its asymmetry. A site's number counts its element's sites in the structure's order. None is given as a value, since a gradient at Pt didn't settle.", "The gradient at Pt1 didn't settle, since its Vzz of about −0.03 changes by 0.13 on a coarser mesh of k-points.", "At Pt2, Vzz = −0.54 along c and η = 0. A coarser mesh of k-points changes it by 14%.", "At Pt3, Vzz = +1.89 along c and η = 0.", "By Löwdin's projections, Pt2's d orbitals hold 8.96 electrons, and dxy + dx²−y² − (dxz + dyz)/2 − dz² is −0.03, with z along the axis of Vzz; Pt3's d orbitals hold 8.99 electrons, and dxy + dx²−y² − (dxz + dyz)/2 − dz² is −0.06, with z along the axis of Vzz. These counts move charge from anions to cations, so they compare only between sites with like neighbours, and to about 0.03 electron. A positive imbalance makes Vzz more positive, but uneven p orbitals, which aren't counted, often outweigh it.", "Vzz at other sites: Ni +2.12.", "At another element's site that isn't called unsure, a coarser mesh of k-points may change the gradient by up to a quarter, or by 0.04 × 10²¹ V/m² where it is small.", "The remaining notes are on the crystal's structure and ground state.", "Another structure of this formula, one from Alexandria in space group Cmmm, lies 11 meV per atom below the crystal."]}, "run_times": {"this_property": ["r²SCAN single point with electric field gradients, 2 runs (6 atoms, spin-polarised, 800 eV cutoff): 53 s (2,048 k-points) and 96 s (4,410 k-points) on 16 vCPUs (AMD EPYC).", "r²SCAN single point (6 atoms, 1,296 k-points, spin-polarised): 94 s on 4 vCPUs (AMD EPYC).", "Together these used 46 vCPU-minutes."]}}